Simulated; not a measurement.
{"property": "capture of carriers at a defect's level", "host": "α-Al₂O₃", "formula": "Al2O3", "space_group": "R-3c", "defect": "Li on a site of Al", "symbol": "Li_Al", "level": "(0/-1)", "series": ["Capture at the levels of Li_Al in α-Al₂O₃", "Capture at the (0/-1) level of Li_Al in α-Al₂O₃, alone and with a neighbouring defect", "Capture at the (0/-1) level of defects on a site of Al in α-Al₂O₃", "Capture at the (0/-1) level of Li on a cation's site, in several hosts"], "method": "Every value is calculated by DFT, and not measured, in our plane-wave PAW DFT code. Each is under its method's name: the screened hybrid HSE06; DD-r²SCAN, which is r²SCAN with a share of 1/ε∞ = 0.322 of unscreened exact exchange; the middle-range hybrid HISS; or plain r²SCAN, whose gap is too narrow. The cell has 190 sites, on r²SCAN's lattice, with one mean-value k-point and smooth cutoffs centred on 510 eV (HSE06 and HISS) and 540 eV (DD-r²SCAN and r²SCAN). Each charge's start came from a search of many sites, shapes and spins in r²SCAN and HSE06, on an earlier build. HSE06 relaxed those starts. To find two states that a downhill path joins, one charge's structure is then given the other charge and relaxed. Each method relaxed both states at those spins, and followed each along the line through the minima, with closed shells kept unpolarised. Lower electronic states were searched for at both minima's structures, and not at the other points. The points take a looser SCF tolerance than the default, which moved a test's energy by under 0.2 meV. Where the carrier leaves its orbital on the defect, the difference of the two curves is extended as a straight line. Levels have Kumagai and Oba's correction (Phys. Rev. B 89, 195205), and count from that method's own band edges. The ions beyond the cell are added, as a second vibration that a point charge displaces, to the relaxation energies, Huang–Rhys factors, light, barriers and cross-sections. Cross-sections follow Alkauskas, Yan and Van de Walle (Phys. Rev. B 90, 075202), on each method's anharmonic curves. All take HSE06's electron–phonon coupling with the bands within 26 meV of the edge, uncorrected for the cell's charge, and a point charge's Sommerfeld factor at HSE06's harmonic mean mass. That analysis is by our own code. There is no spin–orbit coupling, dispersion term, vibrational entropy or narrowing of the gap by vibrations.", "lab_check": {"result": "This kind missed most of the marks that were set before it was compared with measurements. Only its levels passed. The figures are HSE06's, mostly for Si, Ge and GaN, and no gate oxide or silicon nitride was checked.", "levels": "Passed in HSE06 and DD-r²SCAN, and missed in the other two. 55 of 57 were found, and missed by 0.13 eV on average (10% of the gap), and by up to 0.67. DD-r²SCAN's missed by 0.13, HISS's by 0.18 and r²SCAN's by 0.28. Differences within a host missed by 0.14 eV, which is 90% of their mean size, though those over 0.2 eV had the right sign in 93% of pairs. The only three in oxides (Ga₂O₃ and ZnO) were all about 0.4 eV too shallow (34 to 71% of their depth). HSE06's gaps of GaN and AlN are 8% too narrow, and the other hybrids' 5 to 16% too wide. Oxides' gaps may be further off.", "relaxation_energies": "Missed. 20 were too large by 0.17 eV on average (53% of the measured mean), as an offset and not a factor, and the other hybrids' were larger still. In GaN about 0.07 eV of that comes from how the measured ones are defined. Changes within a host were good to 28%, and those over 0.1 eV had the right sign in 96% of pairs. Ten phonon energies were 37% too low, largely as they leave out the ions beyond the cell.", "light": "Missed. All 16 energies were too low, by 0.45 eV on average (17%; DD-r²SCAN's missed by 12% and HISS's by 11%) and by up to 1.3 in ZnO, though changes over 0.2 eV within a host all had the right sign. Ten widths in GaN were within 11% on average, but their order was unreliable.", "cross_sections": "Missed badly. 30 of 44 got a value. The 16 that release under three times their relaxation energy were off by a median factor of 10, and by up to 10⁵. The other 14 were off by a median factor of about 6,000, and by up to 10¹⁰ or more, nearly all too low, as were all 7 at attractive centres.", "barriers": "Missed. The cross-sections' own had a value for only 11, which missed by 0.02 eV on average, or as much as their size. Of the 16 classical barriers on the curves, 8 were under 0.1 eV, and the rest were 0.12 to 2.3 eV. So a high barrier or a small cross-section here doesn't show that the real capture is slow."}, "known_error": "A random sample, of 69 levels of 25 defects, was repeated in HSE06 in a cell about twice as large, at one k-point. In gaps over 2 eV the levels moved by 0.3% of the gap on average, the relaxation energies by 1.5% of their mean and the barriers by 5% of theirs. In narrower gaps those were 1.3%, 7% and 27%, the last mostly in a few cases. Cross-sections typically moved under twofold, but at worst by over 10⁵ (in Ge). By the later, fuller set of those repeats, about one in nine distances between the minima, and one in seven Huang–Rhys factors, moved by 10% or more. Searching 26 crossings in all coordinates changed their barriers by about 20% of their mean, and lowered 5 by over 0.1 eV. In a small cell, VASP's HSE06 repeated 172 sums of the two relaxation energies to 0.3% of their mean in the wider gaps, and to 0.5% in the narrower. In one more it ended in another electronic state, and was 55% higher. A barrier that rests on an extended curve is rough. Searching 61 defects again, with three times the random moves, found a lower state at 7 of their 183 stable charges (4%).", "definitions": "Q is the mass-weighted distance along the straight line from the higher charge's minimum (x = 0) to the lower's (x = 1). A charge's relaxation energy is its energy at the other's structure above its own minimum. Its phonon energy is from the cell's curvature along Q about that minimum, and its Huang–Rhys factor counts the phonons in its relaxation. A barrier on the curves is the least classical energy at which the two states meet, with the carrier at its band's edge. Tunnelling or a crossing off the line can make a real activation energy far lower, and a repulsive centre's field adds to it. Marcus's is (released − λ)²/4λ, for the mean relaxation energy λ, where the two are within twofold. A capture is inverted if it releases more than the final charge's relaxation energy. Light's energies are vertical ones, between the level and that band's edge. They're given where they lie in the gap and both charges keep the carrier on the defect, and don't show that it glows. A width is at half height, for a Gaussian. It takes one vibration along the line for all those in the cell, and so is narrower than they would give wherever soft and stiff ones both take part. A cross-section is for direct capture by many phonons alone, into one final structure, and is the coefficient over √(3kT/m), with the density-of-states mass. It leaves out capture through excited or hydrogen-like states, other vibrations, Auger capture and light, so a real one can be far larger. The carrier is taken to be in its band, though many oxides trap holes by themselves. A host's atom between the sites, with an empty site beside it, has sometimes just swung aside by about 1 Å, with its bonds whole. A small v is a vacancy.", "notes_with_values_in_HSE06_unless_they_name_another_method": ["Some of these results are doubtful; see the notes after them."], "band_gap_eV": {"HSE06": 8.11, "DD-r²SCAN": 10.15, "HISS": 9.45, "r²SCAN": 7.15}, "level_above_valence_band_eV": {"HSE06": 1.19, "DD-r²SCAN": 1.91, "HISS": 1.72, "r²SCAN": 0.04}, "distance_between_the_minima_u½Å": {"HSE06": 4.91, "DD-r²SCAN": 4.9, "HISS": 4.93, "r²SCAN": 4.93}, "longest_move_of_an_atom_Å": {"HSE06": 0.83, "DD-r²SCAN": 0.84, "HISS": 0.84, "r²SCAN": 0.84}, "part_of_each_relaxation_energy_from_ions_beyond_the_cell_eV": 0.39, "states": [{"charge": 0, "net_spin_μB": 0, "structure_in_HSE06": "One Li lies 0.32 Å from a 6-fold site of Al, with 5 O at 1.81 to 2.09 Å. Of the host's other atoms, these have drawn together: O–O from 2.73 to 1.48 Å. Of the host's other atoms, these have drawn apart: O–Al from 1.97 to 2.91 Å.", "relaxation_is_a_rough_one_from_an_extended_curve_in": "HSE06 and HISS", "relaxation_energy_eV": {"HSE06": 2.14, "DD-r²SCAN": 2.82, "HISS": 3.09}, "phonon_energy_meV": {"HSE06": 109, "DD-r²SCAN": 113, "HISS": 119}, "Huang_Rhys_factor": {"HSE06": 20.0, "DD-r²SCAN": 25.0, "HISS": 26.0}}, {"charge": -1, "net_spin_μB": 1, "structure_in_HSE06": "One Li lies on a 6-fold site of Al, with 5 O at 1.83 to 2.23 Å.", "relaxation_energy_eV": {"HSE06": 5.33, "DD-r²SCAN": 5.84, "HISS": 5.94, "r²SCAN": 5.06}, "phonon_energy_meV": {"HSE06": 51, "DD-r²SCAN": 54, "HISS": 53}, "Huang_Rhys_factor": {"HSE06": 100.0, "DD-r²SCAN": 110.0, "HISS": 110.0}}], "electron_capture": {"reaction": "Li_Al(0) + e⁻ → Li_Al(-1)", "centre": "neutral", "energy_released_eV": {"HSE06": 6.93, "DD-r²SCAN": 8.24, "HISS": 7.73, "r²SCAN": 7.11}, "barrier_rests_on_an_extended_curve_in": "HSE06, DD-r²SCAN and HISS", "barrier_on_the_curves_eV": {"HSE06": "0.2 to 0.4, by where the extension begins", "DD-r²SCAN": "0.5 to 0.9, by where the extension begins", "HISS": "0.3 to 0.4, by where the extension begins"}, "Marcus's_barrier_eV": {"HISS": 0.57}, "emitted_light_eV": {"HSE06": 1.59, "DD-r²SCAN": 2.4, "HISS": 1.79, "r²SCAN": 2.05}, "its_width_at_0_K_eV": {"DD-r²SCAN": 1.4, "HISS": 1.37}, "no_cross_section": "The curves give none."}, "hole_capture": {"reaction": "Li_Al(-1) + h⁺ → Li_Al(0)", "centre": "attractive", "energy_released_eV": {"HSE06": 1.19, "DD-r²SCAN": 1.91, "HISS": 1.72, "r²SCAN": 0.04}, "barrier_rests_on_an_extended_curve_in": "HSE06", "Marcus's_barrier_eV": {"HISS": 0.43}, "absorbed_light_that_frees_the_carrier_eV": {"HSE06": 6.52, "DD-r²SCAN": 7.75, "HISS": 7.65, "r²SCAN": 5.1}, "doubts_on_the_cross_section": "An attractive centre often captures much faster through its hydrogen-like states.", "direct_multiphonon_cross_section_at_300_K_cm²": {"HSE06": 3.9e-19, "DD-r²SCAN": 1.7e-19, "HISS": 1.8e-24}, "its_range_among_the_hybrids_in_decades": 5.3, "in_HSE06": {"coupling_eV_per_u½Å": 0.064, "coupling_taken_at": "Li_Al(0)", "Sommerfeld_factor_at_300_K": 15.0, "coefficient_at_300_K_cm³_per_s": 3.1e-12, "cross_section_cm²": {"150 K": "under 1e-24", "450 K": 5.6e-17}, "its_activation_energy_near_300_K_eV": 0.39}}, "agreement_between_methods": {"the_level_lies": {"in the gap's lower half": "HSE06, DD-r²SCAN, HISS and r²SCAN"}, "the_electron's_capture_is": {"inverted": "HSE06, DD-r²SCAN and HISS"}, "the_hole's_capture_is": {"not inverted": "HSE06, DD-r²SCAN and HISS"}, "range_of_λ_among_the_hybrids_as_percent_of_its_mean": 18}, "atoms_in_HSE06": {"orbital_that_takes_the_carrier": "By Löwdin's projections at x = 0.43 and one k-point, which can make like atoms differ, it has 40% on O5 (mostly p) and 35% on O3 (mostly p), and 3% on the half of the atoms that is furthest from the defect.", "bonds_and_near_distances_that_change_most_Å_from_0_to_-1": ["O3–O5 1.480 → 2.951", "O3–Al3 2.905 → 1.898", "Al1–O5 2.404 → 2.011", "O5–Li1 2.089 → 2.416", "O4–Li1 1.956 → 2.198", "Al2–O3 2.079 → 1.878"], "columns": "atom | place at x = 0, in Å from the defect's middle | move to x = 1, in Å | moments at x = 0 and 1, in μB | Bader charges likewise", "nearest_atoms": ["Li1 | 0.00 0.00 0.00 | -0.17 -0.16 0.10 | 0.00 0.00 | 0.88 0.89", "O1 | -0.91 1.39 0.72 | -0.02 0.00 0.01 | 0.00 0.00 | -1.71 -1.71", "O2 | 1.66 -0.38 0.76 | -0.04 0.00 -0.04 | 0.00 0.01 | -1.71 -1.70", "O3 | -0.58 -1.78 0.07 | -0.54 0.08 0.62 | 0.00 0.02 | -0.87 -1.70", "O4 | 0.57 1.05 -1.55 | 0.03 0.01 -0.01 | 0.00 0.01 | -1.71 -1.71", "O5 | 0.33 -1.75 -1.09 | 0.36 0.14 -0.54 | 0.00 0.72 | -0.93 -1.07", "O6 | -1.70 -0.21 -1.62 | 0.07 -0.05 0.05 | 0.00 0.02 | -1.71 -1.70", "Al1 | -0.26 -0.12 -2.76 | 0.07 -0.05 0.02 | 0.00 0.01 | 2.58 2.59", "Al2 | -2.48 -1.56 -0.76 | 0.03 0.00 0.12 | 0.00 0.00 | 2.59 2.59", "Al3 | -2.66 -1.59 2.10 | 0.14 -0.03 -0.11 | 0.00 0.00 | 2.57 2.59", "O7 | 1.28 -2.97 -3.59 | 0.03 0.00 -0.03 | 0.00 0.10 | -1.72 -1.65"]}, "curves_in_HSE06": {"columns": "x | Q in u½Å | the cell's energy in eV above its own minimum, of Li_Al(0) | of Li_Al(-1). Brackets mark a point that the curve leaves out, as one charge's electrons are changing their state there or before it, and a dash one that wasn't obtained.", "points": ["-0.23 | -1.11 | 2.671 | –", "-0.18 | -0.89 | 1.451 | (8.542)", "-0.13 | -0.63 | 0.618 | (7.404)", "-0.10 | -0.49 | 0.345 | (6.854)", "0.00 | 0.00 | 0.000 | 4.940", "0.14 | 0.70 | 0.349 | 2.774", "0.29 | 1.40 | 0.953 | 1.563", "0.43 | 2.10 | 1.430 | 0.927", "0.57 | 2.80 | 1.646 | 0.572", "0.71 | 3.50 | 1.672 | 0.323", "0.86 | 4.21 | (1.618) | 0.108", "1.00 | 4.91 | (1.588) | 0.000", "1.18 | 5.77 | (1.894) | 0.284", "1.25 | 6.11 | (2.238) | 0.631", "1.34 | 6.59 | (3.057) | 1.456", "1.43 | 7.01 | (4.267) | 2.674"]}, "host_crystal": {"primitive_cell_Å": ["-4.7596 0.0000 0.0000", "2.3798 -4.1219 0.0000", "-2.3798 1.3740 4.3321"], "supercell_matrix": [[-2, -3, -1], [0, 2, -1], [3, 0, -1]], "nearest_image_Å": 12.7, "means_over_directions_in_r²SCAN": {"optical_permittivity": 3.1, "static_permittivity": 10.1, "mean_longitudinal_optical_phonon_meV": 108}, "masses_of_one_band_and_valley_in_HSE06": {"electron": {"density_of_states": 0.38, "harmonic_mean": 0.38}, "hole": {"density_of_states": 2.1, "harmonic_mean": 0.9}}}, "notes_on_the_results": {"notes_with_values_in_HSE06_unless_they_name_another_method": ["In r²SCAN the search's lowest Li_Al(0) had a net spin of 2 μB, but that method's values here are at HSE06's spin.", "At the other charge's structure Li_Al(0) has a lower electronic state than the one whose values are given: by 1.51 eV in DD-r²SCAN (net spin 2 μB).", "In HSE06, DD-r²SCAN and HISS an atom moves by over 0.6 Å, so one straight vibration describes the change only roughly.", "In DD-r²SCAN and HISS the range of the electron's barrier includes an extension from a point at which two orbitals seem to mix, which tends to be too high.", "In r²SCAN Li_Al(-1) has a partly filled level, so its values are less sure.", "In r²SCAN the two states didn't keep one localised orbital and their own minima along the line, so there are no curves."]}, "run_times": ["HSE06 relaxation and search for lower electronic states in our DFT code, 3 runs (190 atoms): 20 to 33 s each on one H100.", "HSE06 in our DFT code: both charges' relaxations, the points of both curves, and the searches for lower electronic states (190 atoms): 192 s on one H100.", "HSE06 relaxation of the perfect supercell, and band edges in the primitive cell, in our DFT code (190 atoms): 22 s on one H200.", "HSE06 electron–phonon couplings with the band edges in our DFT code (190 atoms): 49 s on one H100.", "DD-r²SCAN in our DFT code: both charges' relaxations, the points of both curves, and the searches for lower electronic states (190 atoms): 270 s on one H100.", "DD-r²SCAN relaxation of the perfect supercell, and band edges in the primitive cell, in our DFT code (190 atoms): 14 s on one H200.", "HISS in our DFT code: both charges' relaxations, the points of both curves, and the searches for lower electronic states (190 atoms): 269 s on one H100.", "HISS relaxation of the perfect supercell, and band edges in the primitive cell, in our DFT code (190 atoms): 28 s on one H200.", "r²SCAN in our DFT code: both charges' relaxations, the points of both curves, and the searches for lower electronic states (190 atoms): 1,085 s on 32 vCPUs (AMD EPYC 9755).", "r²SCAN relaxation of the perfect supercell, and band edges in the primitive cell, in our DFT code (190 atoms): 12 s on 32 vCPUs (AMD EPYC)."]}